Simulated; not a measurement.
{"formula": "CoTeO3", "space_group": "Pnma", "property": "phonon spectrum", "method": {"name": "harmonic phonons by finite displacements in r²SCAN+U", "program": "The DFT code for the forces and phonopy 4.13 for the interpolation, with our own scripts for the force constants and sums", "known_error": "In our tests of r²SCAN on magnetic insulators, mostly with a U, the highest optical frequency at Γ, without any longitudinal shift, was typically 1% from the measured one and at worst 35% (17 crystals), and the entropy, which lacks the spins' part, up to 22% too low (4)."}, "notes": ["The force constants are from frozen waves at 8 distinct wavevectors, on a superlattice that is at least 10 Å across.", "The LO–TO splitting is from Born charges and ε∞ found by perturbation theory with PBEsol+U, on the crystal as relaxed in PBEsol+U, with a U of 3.32 eV on Co, so the longitudinal modes and the highest frequency are less sure than the rest.", "The optical frequencies at Γ are without the shift of the longitudinal modes.", "The sums over the modes are given whether or not the crystal survives to each temperature, and leave out anharmonicity, thermal expansion and the spins' part.", "An instability between the calculated wavevectors could be missed, as could a weak one to a uniform strain.", "The Debye temperature is that of a Debye spectrum with the same mean frequency, and can lie far from the usual one, which rests on the sound waves.", "The dispersion's lines are in the reciprocal axes of the conventional cell, and run from Γ up to the wave that doubles the primitive cell. A point with * is interpolated, which is least sure for the lowest branches, and can make a real mode imaginary. At ζ = 0 the longitudinal modes have their shift for that direction.", "Wavevectors q are in the reciprocal axes of the conventional cell.", "The values leave out spin–orbit coupling.", "The remaining notes are on the crystal's structure and ground state.", "In our tests on oxides, the gap in r²SCAN with a U missed measured ones by 0.5 eV on average, and was about as often too wide as too narrow.", "r²SCAN+U can choose the wrong magnetic order, or give one to a crystal that really has none."], "structure": {"cell": {"a": 6.026, "b": 7.54, "c": 5.352}, "sites": [["Co", "4a", 0, 0, 0], ["Te", "4c", 0.0099, 0.25, 0.4867], ["O", "4c", 0.4488, 0.25, 0.6635], ["O", "8d", 0.1837, 0.565, 0.6331]], "relaxed_in": "r²SCAN+U (U = 2.3 eV on Co)", "starting_structure": "a calculated one from the Materials Project"}, "values": {"has_imaginary_modes": false, "highest_frequency_cm-1": 723, "optical_frequencies_at_gamma_cm-1": [85, 100, 104, 119, 125, 131, 137, 143, 145, 150, 163, 164, 167, 168, 181, 184, 201, 208, 209, 216, 219, 233, 237, 238, 240, 251, 271, 273, 277, 286, 295, 300, 308, 321, 341, 347, 380, 385, 387, 389, 401, 428, 432, 436, 441, 570, 573, 591, 599, 603, 606, 622, 639, 659, 659, 669, 701], "highest_longitudinal_frequency_at_gamma_cm-1": 723, "frequencies_at_zone_boundary_cm-1": {"q = (0, 1/2, 0)": [61, 61, 75, 75, 101, 101, 108, 108, 126, 126, 138, 138, 156, 156, 165, 165, 199, 199, 208, 208, 214, 214, 216, 216, 234, 234, 242, 242, 263, 263, 271, 271, 287, 287, 323, 323, 347, 347, 363, 363, 376, 376, 391, 391, 438, 438, 446, 446, 585, 585, 605, 605, 609, 609, 645, 645, 682, 682, 682, 682], "q = (1/2, 0, 0)": [66, 66, 74, 74, 109, 109, 118, 118, 128, 128, 150, 150, 152, 152, 157, 157, 164, 164, 195, 195, 202, 202, 208, 208, 242, 242, 257, 257, 257, 257, 273, 273, 296, 296, 319, 319, 336, 336, 348, 348, 394, 394, 410, 410, 438, 438, 450, 450, 581, 581, 589, 589, 615, 615, 624, 624, 655, 655, 713, 713], "q = (0, 0, 1/2)": [69, 69, 88, 88, 102, 102, 119, 119, 129, 129, 140, 140, 146, 146, 166, 166, 181, 181, 184, 184, 202, 202, 204, 204, 242, 242, 246, 246, 274, 274, 276, 276, 292, 292, 304, 304, 314, 314, 366, 366, 384, 384, 410, 410, 424, 424, 434, 434, 566, 566, 598, 598, 636, 636, 641, 641, 672, 672, 697, 697], "q = (1/2, 0, 1/2)": [82, 82, 101, 101, 106, 106, 112, 112, 125, 125, 138, 138, 146, 146, 163, 163, 166, 166, 193, 193, 195, 195, 206, 206, 251, 251, 252, 252, 268, 268, 274, 274, 304, 304, 311, 311, 319, 319, 374, 374, 376, 376, 404, 404, 425, 425, 426, 426, 588, 588, 596, 596, 614, 614, 619, 619, 672, 672, 708, 708], "q = (0, 1/2, 1/2)": [82, 82, 82, 82, 104, 104, 104, 104, 127, 127, 128, 128, 156, 156, 171, 171, 192, 192, 200, 200, 214, 214, 219, 219, 241, 241, 246, 246, 261, 261, 270, 270, 293, 293, 305, 305, 344, 344, 345, 345, 373, 373, 384, 384, 435, 435, 439, 439, 584, 584, 601, 601, 633, 633, 638, 638, 672, 672, 698, 698], "q = (1/2, 1/2, 0)": [89, 89, 89, 89, 104, 104, 104, 104, 121, 121, 121, 121, 160, 160, 160, 160, 193, 193, 193, 193, 219, 219, 219, 219, 237, 237, 237, 237, 279, 279, 279, 279, 298, 298, 298, 298, 354, 354, 354, 354, 382, 382, 382, 382, 446, 446, 446, 446, 598, 598, 598, 598, 610, 610, 610, 610, 688, 688, 688, 688], "q = (1/2, 1/2, 1/2)": [89, 89, 89, 89, 114, 114, 114, 114, 126, 126, 126, 126, 148, 148, 148, 148, 185, 185, 185, 185, 220, 220, 220, 220, 255, 255, 255, 255, 266, 266, 266, 266, 301, 301, 301, 301, 354, 354, 354, 354, 374, 374, 374, 374, 438, 438, 438, 438, 595, 595, 595, 595, 615, 615, 615, 615, 692, 692, 692, 692]}, "dispersion_cm-1": {"(ζ, 0, 0)": {"ζ = 0": [0, 0, 0, 85, 100, 105, 119, 125, 131, 137, 143, 145, 150, 163, 164, 168, 168, 181, 184, 201, 208, 209, 217, 232, 233, 237, 238, 240, 251, 271, 277, 286, 295, 295, 300, 308, 321, 341, 365, 380, 387, 389, 401, 428, 432, 436, 441, 450, 570, 573, 591, 599, 603, 606, 623, 639, 659, 659, 701, 723], "ζ = 1/4*": [34, 42, 72, 93, 97, 98, 115, 120, 124, 137, 145, 149, 150, 155, 158, 162, 170, 184, 190, 198, 198, 208, 213, 219, 238, 240, 242, 250, 255, 268, 276, 278, 295, 299, 308, 313, 327, 341, 351, 369, 391, 393, 403, 422, 434, 441, 442, 452, 576, 578, 589, 593, 607, 610, 619, 647, 649, 659, 705, 720], "ζ = 1/2": [66, 66, 74, 74, 109, 109, 118, 118, 128, 128, 150, 150, 152, 152, 157, 157, 164, 164, 195, 195, 202, 202, 208, 208, 242, 242, 257, 257, 257, 257, 273, 273, 296, 296, 319, 319, 336, 336, 348, 348, 394, 394, 410, 410, 438, 438, 450, 450, 581, 581, 589, 589, 615, 615, 624, 624, 655, 655, 713, 713]}, "(0, ζ, 0)": {"ζ = 0": [0, 0, 0, 85, 100, 104, 119, 128, 131, 137, 143, 145, 163, 164, 167, 168, 171, 181, 184, 203, 208, 209, 219, 233, 237, 238, 240, 251, 271, 273, 277, 283, 286, 295, 300, 308, 329, 341, 347, 380, 385, 387, 389, 401, 428, 432, 436, 478, 570, 591, 599, 603, 606, 622, 639, 659, 659, 669, 675, 701], "ζ = 1/4*": [34, 38, 50, 90, 101, 105, 108, 115, 137, 137, 137, 147, 149, 151, 164, 177, 187, 191, 193, 205, 205, 213, 216, 228, 231, 240, 240, 255, 260, 271, 272, 276, 289, 294, 304, 319, 334, 349, 351, 376, 377, 383, 384, 415, 419, 435, 438, 469, 574, 595, 597, 604, 605, 619, 641, 652, 666, 678, 678, 696], "ζ = 1/2": [61, 61, 75, 75, 101, 101, 108, 108, 126, 126, 138, 138, 156, 156, 165, 165, 199, 199, 208, 208, 214, 214, 216, 216, 234, 234, 242, 242, 263, 263, 271, 271, 287, 287, 323, 323, 347, 347, 363, 363, 376, 376, 391, 391, 438, 438, 446, 446, 585, 585, 605, 605, 609, 609, 645, 645, 682, 682, 682, 682]}, "(0, 0, ζ)": {"ζ = 0": [0, 0, 0, 91, 100, 104, 119, 125, 131, 137, 143, 145, 150, 163, 164, 167, 168, 183, 184, 201, 209, 215, 217, 219, 233, 238, 240, 245, 251, 271, 273, 280, 286, 295, 300, 321, 341, 345, 347, 380, 385, 387, 401, 406, 428, 432, 436, 441, 570, 573, 591, 603, 606, 622, 639, 659, 659, 669, 678, 713], "ζ = 1/4*": [38, 52, 74, 86, 103, 111, 112, 118, 126, 126, 134, 146, 153, 154, 167, 170, 174, 181, 186, 196, 204, 207, 212, 215, 233, 242, 246, 251, 253, 271, 274, 275, 284, 303, 307, 308, 332, 333, 344, 376, 386, 388, 405, 412, 425, 426, 428, 443, 568, 569, 593, 602, 617, 632, 641, 653, 665, 676, 677, 710], "ζ = 1/2": [69, 69, 88, 88, 102, 102, 119, 119, 129, 129, 140, 140, 146, 146, 166, 166, 181, 181, 184, 184, 202, 202, 204, 204, 242, 242, 246, 246, 274, 274, 276, 276, 292, 292, 304, 304, 314, 314, 366, 366, 384, 384, 410, 410, 424, 424, 434, 434, 566, 566, 598, 598, 636, 636, 641, 641, 672, 672, 697, 697]}}, "density_of_states": {"bin_width_cm-1": 40, "percent_of_modes": [0, 3, 10, 12, 9, 9, 11, 7, 5, 7, 6, 2, 0, 0, 5, 7, 4, 4, 0]}, "mean_frequency_cm-1": 318, "mean_frequency_by_element_cm-1": {"Co": 185, "Te": 185, "O": 406}, "debye_temperature_of_the_mean_frequency_K": 609, "widest_gap_cm-1": 88, "branch_groups": [{"branches": 48, "range_cm-1": [0, 478], "kinetic_energy_percent": {"O": 52, "Co": 25, "Te": 23}}, {"branches": 12, "range_cm-1": [566, 723], "kinetic_energy_percent": {"O": 92}}], "zero_point_energy_meV_per_atom": 59.1, "vibrational_free_energy_meV_per_atom": {"50 K": 59, "100 K": 57, "200 K": 47, "298 K": 28, "600 K": -67, "1000 K": -249}, "vibrational_entropy_J_per_K_mol_atoms": {"50 K": 1.4, "100 K": 5.6, "200 K": 14.5, "298 K": 21.9, "600 K": 37.3, "1000 K": 49.5}, "isochoric_heat_capacity_J_per_K_mol_atoms": {"50 K": 3.4, "100 K": 9.2, "200 K": 16.5, "298 K": 20.0, "600 K": 23.4, "1000 K": 24.4}, "isochoric_specific_heat_at_298_K_J_per_g_K": 0.427, "mean_on_site_force_constant_N_per_m": {"Co": 138, "Te": 425, "O": 183}, "rms_displacement_along_one_axis_at_298_K_Å": {"Co": 0.081, "Te": 0.069, "O": 0.086}, "rms_displacement_along_one_axis_at_0_K_Å": {"Co": 0.043, "Te": 0.032, "O": 0.057}, "rms_displacement_by_axis_at_298_K_Å": {"Co": {"a": 0.083, "b": 0.075, "c": 0.083}, "Te": {"a": 0.069, "b": 0.073, "c": 0.065}, "O": {"a": 0.089, "b": 0.083, "c": 0.086}}}, "ground_state": {"method": "r²SCAN+U", "program": "dft", "energy_above_hull_meV_per_atom": 41, "magnetic_order": "antiferromagnetic"}, "notes_on_the_results": {"notes": ["The zone's boundary is listed only where a wave doubles the cell. The softest mode there has 66% of its kinetic energy on Te, 19% on Co and 15% on O, and moves the atoms mostly along a. Te moves furthest.", "The forces are those of its calculated antiferromagnetic order at 0 K."]}, "run_times": {"this_property": ["r²SCAN+U single point, 81 runs (spin-polarised): from 16 s (20 atoms, 64 k-points) to 2.0 min (40 atoms, 32 k-points) on 16 vCPUs, summing to 96 min.", "PBEsol+U single point, 4 runs (20 atoms, spin-polarised): from 11 s (24 k-points, light settings) to 25 s (36 k-points) on 4 vCPUs (AMD EPYC), summing to 62 s.", "PBEsol+U single point (20 atoms, 160 k-points, spin-polarised): 16 s on 16 vCPUs (AMD EPYC).", "PBEsol+U search for the lowest filling of the orbitals, 2 runs (20 atoms, 12 k-points, spin-polarised, light settings): 15 to 90 s each on 4 vCPUs (AMD EPYC).", "PBEsol+U relaxation (20 atoms, 36 k-points, spin-polarised, 9 steps): 25 s on 16 vCPUs (AMD EPYC).", "PBEsol+U single point with band energies, 4 runs (20 atoms, 160 k-points, spin-polarised): from 17 s (bands at 25 k-points) to 26 s (bands at 100 k-points) on 16 vCPUs (AMD EPYC), summing to 78 s.", "PBEsol+U DFPT permittivity and Born charges with their ground state (20 atoms, 72 k-points, 288-point k-mesh for the field's response in a reduced basis, spin-polarised): 6.1 min on 16 vCPUs (AMD EPYC).", "phonopy, phonon spectrum and thermal properties from given force constants (20 atoms): 5 s on 4 vCPUs (AMD EPYC).", "phonopy, phonon density of states from given force constants (20 atoms): 2 s on 4 vCPUs (AMD EPYC).", "phonopy, phonon dispersion from given force constants (20 atoms): 2 s on 4 vCPUs (AMD EPYC).", "Together these used 28 vCPU-hours."]}}